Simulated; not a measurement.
{"material": "amorphous Nb₇₁Ga₁₉Ta₁₀ oxide", "family": "optical oxide films and glasses", "design": {"base": "Nb", "second": "Ta", "second_percent": 10, "third": "Ga", "third_percent": 19, "fourth": null, "fourth_percent": 0}, "nominal_atomic_percent": {"Ga": 5.74, "Nb": 21.45, "O": 69.79, "Ta": 3.02}, "method": "One cell of this glass, which learned potentials quenched from the melt and DFT then relaxed. One cell's values scatter about the glass's. Springs kept the hot anions from pairing. So fast a quench leaves more disorder than a real glass has, and the composition may really crystallise or unmix. VASP then calculated the cells in r²SCAN+rVV10 at one k-point, without spin. A cell counts as relaxed if no force is over 0.15 eV/Å. A learned potential proposes how the ions follow a strain or a field, and directions in which it slides are pinned. That can leave one cell's modulus a fifth too high. The moduli are Voigt's averages, an upper bound. Neighbours are counted within 1.32 times the cation's usual distance to its three nearest anions, and their means are over the cations. The mean bond length averages each kind of bond's median. The formation energy is from the elements' crystals and molecules, whose runs had their own cutoff and k-meshes, with no correction. The electrons' responses are plain r²SCAN's. The spectrum is of independent electrons on a finer mesh, with the empty bands raised by HSE06's shift. Tauc's line is fitted where α is 30,000 to 200,000 per cm, and no gap is given where it ends well below the cells' lowest transitions. The index is at 633 nm, from ε∞ in a finite field, with that spectrum's dispersion.", "check_against_measurements": {"summary": "Against measurements on dense films and bulk glasses of oxides and oxynitrides, this method's mean error, and its root-mean-square error in a change, were: density 1% low and 5% (45 cases); Young's modulus 18% low and 21% (29 cases); index 1% high and 3% (34 cases); dielectric constant κ 3% low and 37% (76 cases); Tauc gap 13% low and 23% (31 cases, and 1 with no value). Over amorphous materials of all sorts, they were 1% high and 2% for 50 bond lengths, and 1% high and 13% for 53 coordination numbers. No formation energy or thermal conductivity was compared.", "properties": {"density": {"bar": "met", "least_change_taken_as_resolved": "12%"}, "Young's modulus": {"bar": "missed, with an error in a change of 21% (23% among films), against a bar of 11% and 64% for predicting no change", "least_change_taken_as_resolved": "26%"}, "refractive index": {"bar": "missed, with an error in a change of 4.1% among films, against a bar of 3.5% and 19% for predicting no change", "least_change_taken_as_resolved": "7%"}, "dielectric constant κ": {"bar": "missed, with an error in a change of 37% (45% among films), against a bar of 15% and 90% for predicting no change", "least_change_taken_as_resolved": "57%"}, "Tauc gap": {"bar": "missed, with an error in a change of 23%, against a bar of 9% and 39% for predicting no change", "least_change_taken_as_resolved": "26%"}, "mean bond length": {"bar": "missed, with an error in a change of 2.7% among films, against a bar of 2% and 22% for predicting no change", "least_change_taken_as_resolved": "4%"}, "mean coordination number": {"bar": "missed, with an error in a change of 13% (15% among films), against a bar of 10% and 69% for predicting no change", "least_change_taken_as_resolved": "17%"}}}, "atoms_in_the_cell": {"Ga": 5, "Nb": 22, "O": 70, "Ta": 3}, "density_g_per_cm3": 4.893, "youngs_modulus_gpa": 83.9, "mean_coordination": 5.733, "mean_bond_length_angstrom": 1.982, "formation_energy_ev_per_atom": -2.781, "bulk_modulus_gpa": 55.729, "shear_modulus_gpa": 33.584, "failures": [], "structure_from_the_learned_potential": {"cubic_cell_side_angstrom": 11.108, "positions_angstrom": {"Ga": [[8.624, 9.813, 3.864], [0.623, 7.753, 2.658], [0.419, 10.082, 8.71], [0.782, 0.012, 3.182], [5.753, 7.176, 8.485]], "Nb": [[0.532, 7.342, 9.914], [4.83, 8.829, 0.247], [1.886, 9.752, 0.457], [3.936, 6.984, 2.867], [2.719, 5.918, 6.964], [7.54, 4.132, 1.52], [7.52, 7.388, 1.476], [10.682, 4.666, 1.752], [2.007, 4.162, 10.014], [8.245, 5.639, 9.813], [4.94, 3.342, 3.525], [0.295, 7.735, 6.073], [6.245, 0.665, 1.773], [1.713, 3.89, 4.693], [5.166, 2.25, 7.215], [10.51, 5.092, 7.616], [8.379, 9.083, 9.899], [5.475, 4.168, 10.332], [9.184, 1.632, 3.119], [8.567, 2.36, 6.812], [4.185, 8.827, 6.154], [0.775, 1.607, 0.39]], "O": [[5.546, 7.495, 1.707], [4.331, 7.966, 4.368], [6.936, 3.156, 6.804], [6.808, 8.849, 11.096], [7.749, 5.84, 2.484], [3.267, 4.848, 5.546], [2.28, 7.704, 5.985], [6.437, 0.909, 10.994], [1.266, 2.356, 5.59], [4.358, 6.937, 7.136], [8.787, 7.383, 0.029], [10.038, 10.959, 3.686], [10.102, 1.916, 10.924], [8.002, 1.957, 1.468], [0.723, 0.526, 7.767], [4.637, 5.298, 3.138], [8.167, 0.558, 6.297], [8.697, 4.582, 8.321], [2.09, 2.25, 10.286], [8.303, 8.639, 2.538], [8.57, 1.66, 8.626], [5.102, 2.828, 9.036], [2.933, 3.289, 3.418], [3.616, 10.201, 10.837], [3.262, 8.253, 1.267], [2.122, 6.704, 3.037], [2.986, 4.745, 8.388], [1.935, 0.439, 1.426], [7.496, 3.407, 10.455], [0.545, 4.086, 8.847], [4.986, 2.768, 5.261], [11.057, 1.594, 2.364], [3.768, 4.631, 10.828], [9.929, 6.645, 6.651], [0.633, 8.193, 0.515], [5.827, 0.623, 7.414], [1.696, 8.893, 9.513], [1.083, 6.693, 8.046], [10.609, 6.448, 2.021], [5.389, 10.088, 5.411], [1.747, 11.09, 4.694], [6.812, 3.544, 3.281], [9.294, 3.634, 2.562], [7.614, 7.309, 8.946], [5.72, 8.807, 7.434], [5.705, 3.571, 1.095], [8.013, 9.162, 5.418], [6.124, 5.353, 8.961], [4.913, 1.612, 2.647], [10.128, 6.188, 9.371], [7.822, 9.866, 8.324], [3.067, 10.168, 6.827], [10.226, 8.848, 9.407], [0.886, 3.682, 0.724], [0.638, 10.95, 10.522], [0.086, 9.268, 6.978], [8.709, 10.749, 10.735], [1.446, 5.904, 10.685], [0.924, 5.264, 6.084], [7.628, 0.26, 3.178], [3.329, 1.815, 7.116], [10.941, 8.101, 4.326], [10.118, 3.456, 6.689], [0.408, 4.375, 3.487], [1.14, 9.509, 2.361], [5.469, 10.169, 1.748], [9.005, 2.274, 4.762], [9.234, 4.79, 0.381], [6.828, 5.63, 0.19], [4.705, 7.737, 9.896]], "Ta": [[6.984, 10.179, 6.59], [1.973, 0.682, 6.419], [8.257, 1.542, 10.467]]}}, "structure_relaxed_by_dft": {"cubic_cell_side_angstrom": 11.124, "positions_angstrom": {"Ga": [[8.569, 9.875, 3.836], [0.64, 7.742, 2.617], [0.423, 10.095, 8.735], [0.738, 0.029, 3.153], [5.778, 7.207, 8.508]], "Nb": [[0.527, 7.337, 9.916], [4.863, 8.86, 0.286], [1.891, 9.768, 0.461], [3.964, 6.987, 2.884], [2.77, 5.913, 7.014], [7.553, 4.131, 1.487], [7.541, 7.359, 1.487], [10.724, 4.672, 1.778], [2.0, 4.166, 10.083], [8.256, 5.609, 9.839], [4.949, 3.334, 3.484], [0.34, 7.717, 6.078], [6.223, 0.755, 1.742], [1.723, 3.915, 4.73], [5.151, 2.263, 7.174], [10.526, 5.09, 7.64], [8.386, 9.071, 9.909], [5.47, 4.156, 10.299], [9.155, 1.681, 3.126], [8.566, 2.404, 6.82], [4.2, 8.835, 6.179], [0.748, 1.608, 0.385]], "O": [[5.582, 7.518, 1.725], [4.349, 7.937, 4.399], [6.931, 3.185, 6.794], [6.847, 8.865, 11.115], [7.732, 5.794, 2.506], [3.306, 4.78, 5.641], [2.325, 7.7, 6.04], [6.423, 0.958, 10.969], [1.269, 2.384, 5.61], [4.402, 6.956, 7.165], [8.809, 7.369, 0.04], [10.005, 11.006, 3.66], [10.11, 1.947, 10.902], [8.029, 1.966, 1.404], [0.704, 0.538, 7.799], [4.689, 5.29, 3.143], [8.157, 0.602, 6.296], [8.705, 4.562, 8.325], [2.054, 2.248, 10.268], [8.293, 8.634, 2.547], [8.577, 1.697, 8.623], [5.093, 2.843, 9.007], [2.924, 3.329, 3.443], [3.624, 10.216, 10.887], [3.307, 8.297, 1.335], [2.146, 6.681, 3.027], [3.03, 4.791, 8.468], [1.915, 0.44, 1.431], [7.484, 3.462, 10.442], [0.603, 4.099, 8.806], [5.021, 2.731, 5.211], [11.027, 1.602, 2.333], [3.756, 4.594, 10.888], [9.975, 6.651, 6.688], [0.723, 8.132, 0.547], [5.821, 0.634, 7.396], [1.704, 8.916, 9.577], [1.129, 6.706, 8.124], [10.565, 6.449, 2.059], [5.396, 10.09, 5.41], [1.665, 11.118, 4.699], [6.847, 3.38, 3.234], [9.311, 3.643, 2.547], [7.635, 7.313, 8.967], [5.725, 8.858, 7.468], [5.719, 3.574, 1.073], [8.016, 9.212, 5.417], [6.13, 5.368, 8.974], [4.804, 1.631, 2.567], [10.125, 6.179, 9.392], [7.869, 9.863, 8.32], [3.059, 10.184, 6.82], [10.257, 8.832, 9.466], [0.91, 3.641, 0.759], [0.618, 10.949, 10.554], [0.133, 9.245, 7.021], [8.711, 10.778, 10.718], [1.301, 5.833, 10.781], [0.965, 5.358, 6.091], [7.6, 0.319, 3.165], [3.331, 1.8, 7.064], [11.031, 8.08, 4.336], [10.134, 3.507, 6.651], [0.413, 4.379, 3.488], [1.108, 9.526, 2.349], [5.531, 10.231, 1.719], [9.027, 2.3, 4.781], [9.247, 4.759, 0.374], [6.829, 5.66, 0.195], [4.743, 7.753, 9.95]], "Ta": [[6.99, 10.219, 6.606], [1.943, 0.659, 6.424], [8.266, 1.531, 10.462]]}}, "run_times": ["melt and quench on the learned potential PET-MAD-S 1.6 (with VASP's single points, to correct its pressure), 6 runs (99 to 100 atoms): 6,930 to 12,400 s each on 4 vCPUs (AMD EPYC).", "r²SCAN+rVV10 relaxation in VASP, 6 runs (99 to 100 atoms): 1,190 to 2,464 s each on 16 vCPUs (AMD EPYC).", "r²SCAN response to a field in VASP, 4 runs (99 to 100 atoms): 3,557 to 4,865 s each on 16 vCPUs (AMD EPYC).", "r²SCAN response to a field in VASP (again, by damped steps, as the Born charges had missed their sum rule), 3 runs (99 atoms): 5,579 to 6,567 s each on 16 vCPUs (AMD EPYC).", "r²SCAN+rVV10 force constants in VASP, 4 runs (99 to 100 atoms): 1,084 to 1,725 s each on 16 vCPUs (AMD EPYC, Intel Xeon).", "r²SCAN+rVV10 elastic constants in VASP, 5 runs (99 to 100 atoms): 2,176 to 3,135 s each on 16 vCPUs (AMD EPYC, Intel Xeon).", "HSE06 levels in VASP, 4 runs (99 to 100 atoms): 269 to 377 s each on 16 vCPUs (AMD EPYC, Intel Xeon).", "r²SCAN optical spectrum in VASP, 4 runs (99 to 100 atoms): 581 to 1,330 s each on 16 vCPUs (AMD EPYC, Intel Xeon).", "r²SCAN+rVV10 elastic constants in VASP, with no result: 2,170 s on 16 vCPUs (AMD EPYC)."]}